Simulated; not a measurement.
{"material": "amorphous TiO₂ on InGaAs₂", "family": "amorphous insulators on silicon, germanium and other cubic channels", "design": {"channel": "InGaAs2", "host": "Ti", "guest": null, "share": 0.5, "nitrogen": 0}, "what": "one periodic stack of amorphous TiO₂ and InGaAs₂(001), with two interfaces", "formula": "Ga24In24Ti48As40O108", "method": "A stack is periodic, with two abrupt interfaces on InGaAs₂(001), and has no native oxide, interlayer, hydrogen or fixed charge. Both of the channel's faces end in Ga and In. The insulator has just enough extra anions to take the electrons of the faces' cut bonds. The channel is an unstrained, ordered cell of eight atoms, and not a random alloy. The insulator was melted and quenched between the faces by the learned potential PET-MAD, with every mass set to 25 u, under restraints that keep the channel whole, its back bonds free of anions, the anions apart and the film unpolarised. Then r²SCAN relaxed it for up to about eight steps at one k-point, with the channel's inner planes held, and lined up the two sides by the potentials at their atoms. The insulator's edges are medians over 6 cells of the glass alone, which PET-MAD quenched and r²SCAN relaxed. They are from PBE0 with 1/ε∞ of exact exchange, in one snapshot of PET-MAD's zero-point and 300 K vibrations. The channel's edges are HSE06's at r²SCAN's lattice, with the valence edge raised as spin–orbit coupling raises r²SCAN's. The code is our DFT code, but for the channel's lattice and spin–orbit shift and the glass's ε∞, which are VASP's.", "check_against_measurements": {"summary": "This method failed its check, against internal photoemission from one group on 12 channels and photoemission from seven groups on silicon. Between channels, a change in the insulator's conduction edge over the channel's valence edge was 0.68 eV off (root mean square), where 0.5 was allowed and predicting no change gives 0.70. A change of insulator was 0.69 eV off for electrons, against 0.64, and 0.87 for holes, against 0.92. Without silica, both were about twice as far off as predicting no change. Against internal photoemission, the conduction edges of insulators other than silica lay 0.5 eV too low on silicon, on average, and 0.5 eV too high on germanium. Barriers for holes were 0.7 eV too high on average, and Al₂O₃'s and HfO₂'s on silicon 0.9 to 2.3 eV too high. Nine of the alloy channels weren't compared, SiGe among them. The channel's gap, which the barrier for electrons subtracts, is unchecked, as are the density, the permittivity and the bonds.", "properties": {}}, "caveats": ["The potential feels no long-range field, and it sets where the ions near the interface end up, and so the interface's dipole. Melting eight pairs again in r²SCAN moved their mean barriers by up to 0.7 eV, and the standard errors leave that out.", "A stack has a gap if r²SCAN gives it over 0.3 eV at its one k-point. The others are averaged in, and the mean is unsound if they are the majority.", "By our own rule, a cell is partly crystallised if its cations' strongest Bragg peak is over half a perfect crystal's. Glassy ones have 0.15 to 0.4 of it, and some lie between.", "The hybrid's gaps of these glasses can miss those of real films by about 2 eV either way. Silica's is 9.9 eV against a measured 8.9 (Afanas'ev and Stesmans, 2000)."], "this_stack": {"electron_barrier_ev": 1.35, "hole_barrier_ev": 2.79, "r2scan_gap_at_one_k_point_ev": 1.079}, "mean_of_all_stacks": {"electron_barrier_ev": 1.386, "hole_barrier_ev": 2.753, "percent_with_a_gap": 100.0}, "partly_crystallised": false, "strongest_bragg_peak_of_the_cations": 0.227, "mean_atom_of_the_channel_faces": {"bonds_to_insulator_anions": 2.188, "bonds_to_insulator_cations": 0.375, "bonds_along_the_face": 0.0, "share_with_under_four_bonds": 0.0}, "largest_force_left_ev_angstrom": 0.064, "quench_ps": 13.8, "structure_from_learned_potential": {"lattice_angstrom": [[11.782, 0.0, 0.0], [0.0, 11.782, 0.0], [0.0, 0.0, 33.034]], "sites_fractional": [["Ga", 0.999, 0.0303, 0.4449], ["In", 0.2343, 0.2276, 0.4519], ["Ga", 0.9969, 0.5185, 0.4408], ["In", 0.2763, 0.794, 0.4628], ["Ga", 0.5191, 0.996, 0.4363], ["In", 0.7322, 0.239, 0.4472], ["Ga", 0.4986, 0.5502, 0.4494], ["In", 0.7329, 0.738, 0.4466], ["As", 0.1227, 0.3782, 0.405], ["As", 0.3862, 0.1295, 0.4037], ["As", 0.1171, 0.8826, 0.4092], ["As", 0.3707, 0.6494, 0.4035], ["As", 0.6062, 0.3893, 0.4087], ["As", 0.8857, 0.1465, 0.3984], ["As", 0.6285, 0.8704, 0.3936], ["As", 0.8806, 0.6364, 0.3982], ["Ga", 0.0082, 0.261, 0.3561], ["In", 0.2487, 0.9996, 0.3589], ["Ga", 0.0058, 0.7576, 0.3581], ["In", 0.2539, 0.5052, 0.3588], ["Ga", 0.5008, 0.2579, 0.3592], ["In", 0.7597, 0.0091, 0.3553], ["Ga", 0.4987, 0.7502, 0.3558], ["In", 0.7479, 0.4976, 0.3581], ["As", 0.1151, 0.125, 0.3121], ["As", 0.385, 0.375, 0.3121], ["As", 0.1151, 0.625, 0.3121], ["As", 0.385, 0.875, 0.3121], ["As", 0.6151, 0.125, 0.3121], ["As", 0.885, 0.375, 0.3121], ["As", 0.6151, 0.625, 0.3121], ["As", 0.885, 0.875, 0.3121], ["Ga", 0.0, 0.0, 0.2675], ["In", 0.25, 0.25, 0.2675], ["Ga", 0.0, 0.5, 0.2675], ["In", 0.25, 0.75, 0.2675], ["Ga", 0.5, 0.0, 0.2675], ["In", 0.75, 0.25, 0.2675], ["Ga", 0.5, 0.5, 0.2675], ["In", 0.75, 0.75, 0.2675], ["As", 0.1151, 0.375, 0.2229], ["As", 0.385, 0.125, 0.2229], ["As", 0.1151, 0.875, 0.2229], ["As", 0.385, 0.625, 0.2229], ["As", 0.6151, 0.375, 0.2229], ["As", 0.885, 0.125, 0.2229], ["As", 0.6151, 0.875, 0.2229], ["As", 0.885, 0.625, 0.2229], ["Ga", 0.0, 0.25, 0.1783], ["In", 0.25, 0.0, 0.1783], ["Ga", 0.0, 0.75, 0.1783], ["In", 0.25, 0.5, 0.1783], ["Ga", 0.5, 0.25, 0.1783], ["In", 0.75, 0.0, 0.1783], ["Ga", 0.5, 0.75, 0.1783], ["In", 0.75, 0.5, 0.1783], ["As", 0.1151, 0.125, 0.1337], ["As", 0.385, 0.375, 0.1337], ["As", 0.1151, 0.625, 0.1337], ["As", 0.385, 0.875, 0.1337], ["As", 0.6151, 0.125, 0.1337], ["As", 0.885, 0.375, 0.1337], ["As", 0.6151, 0.625, 0.1337], ["As", 0.885, 0.875, 0.1337], ["Ga", 0.0063, 0.9909, 0.0903], ["In", 0.2513, 0.2527, 0.0873], ["Ga", 0.9938, 0.5029, 0.088], ["In", 0.2441, 0.7581, 0.0877], ["Ga", 0.4926, 0.0039, 0.0867], ["In", 0.7523, 0.2501, 0.0884], ["Ga", 0.5029, 0.4948, 0.0899], ["In", 0.75, 0.7491, 0.0859], ["As", 0.1144, 0.3832, 0.0426], ["As", 0.3829, 0.1367, 0.0382], ["As", 0.115, 0.8861, 0.0384], ["As", 0.3728, 0.6126, 0.05], ["As", 0.6209, 0.3769, 0.045], ["As", 0.8951, 0.1158, 0.0484], ["As", 0.6066, 0.8761, 0.0418], ["As", 0.8835, 0.621, 0.0392], ["Ga", 0.0079, 0.2415, 0.0044], ["In", 0.2238, 0.0431, 0.9917], ["Ga", 0.0061, 0.7444, 0.9952], ["In", 0.2158, 0.5368, 0.9965], ["Ga", 0.5125, 0.264, 0.9934], ["In", 0.7417, 0.0224, 0.0041], ["Ga", 0.4922, 0.7285, 0.0059], ["In", 0.7273, 0.5112, 0.9934], ["O", 0.6708, 0.5079, 0.6078], ["O", 0.3419, 0.4049, 0.5842], ["O", 0.8388, 0.1991, 0.8993], ["Ti", 0.2235, 0.7496, 0.8236], ["O", 0.7253, 0.9851, 0.9419], ["O", 0.6509, 0.474, 0.8117], ["O", 0.8087, 0.9295, 0.5499], ["Ti", 0.3198, 0.0473, 0.8156], ["Ti", 0.4174, 0.2329, 0.8938], ["O", 0.8704, 0.9893, 0.4739], ["O", 0.7316, 0.7363, 0.7713], ["Ti", 0.0855, 0.6466, 0.5258], ["Ti", 0.0139, 0.3028, 0.8261], ["O", 0.1108, 0.8112, 0.613], ["Ti", 0.633, 0.629, 0.7811], ["O", 0.6374, 0.5293, 0.7246], ["O", 0.4643, 0.5873, 0.5815], ["O", 0.1135, 0.1792, 0.9661], ["O", 0.0516, 0.1945, 0.8734], ["O", 0.4379, 0.894, 0.4692], ["O", 0.4971, 0.9052, 0.7149], ["O", 0.1928, 0.6035, 0.7909], ["Ti", 0.5214, 0.809, 0.5094], ["Ti", 0.8157, 0.8522, 0.922], ["O", 0.1985, 0.5328, 0.6418], ["O", 0.2654, 0.3974, 0.7772], ["O", 0.5821, 0.1302, 0.8807], ["Ti", 0.6396, 0.8462, 0.7401], ["Ti", 0.0361, 0.4963, 0.6667], ["Ti", 0.1011, 0.1732, 0.5314], ["O", 0.0096, 0.6404, 0.6406], ["O", 0.0433, 0.3167, 0.7719], ["O", 0.3926, 0.7872, 0.8934], ["O", 0.8758, 0.2876, 0.9808], ["O", 0.0004, 0.2821, 0.5243], ["Ti", 0.9159, 0.4118, 0.5242], ["O", 0.154, 0.2343, 0.5823], ["O", 0.7693, 0.0238, 0.8468], ["O", 0.9407, 0.153, 0.8105], ["O", 0.6553, 0.0819, 0.5521], ["O", 0.7862, 0.7105, 0.5959], ["O", 0.6751, 0.2093, 0.8112], ["O", 0.0971, 0.9658, 0.7503], ["O", 0.4719, 0.4063, 0.9692], ["O", 0.2926, 0.5397, 0.9374], ["Ti", 0.3619, 0.9478, 0.8988], ["O", 0.1899, 0.1264, 0.8057], ["O", 0.2679, 0.9404, 0.6799], ["Ti", 0.2326, 0.6357, 0.7358], ["O", 0.2212, 0.5897, 0.5455], ["Ti", 0.2666, 0.6944, 0.9191], ["O", 0.6572, 0.9938, 0.6228], ["O", 0.2672, 0.7771, 0.7653], ["O", 0.9912, 0.5349, 0.5441], ["Ti", 0.1812, 0.6993, 0.6435], ["Ti", 0.7443, 0.3411, 0.8056], ["O", 0.7683, 0.4474, 0.9369], ["Ti", 0.3735, 0.5744, 0.5344], ["Ti", 0.4587, 0.5473, 0.9498], ["O", 0.3876, 0.706, 0.9636], ["Ti", 0.1272, 0.8955, 0.5615], ["O", 0.876, 0.3656, 0.8356], ["O", 0.1947, 0.2746, 0.6986], ["O", 0.6302, 0.1529, 0.9824], ["O", 0.3583, 0.094, 0.8698], ["Ti", 0.5283, 0.4886, 0.8529], ["O", 0.1295, 0.3988, 0.8451], ["O", 0.1284, 0.6718, 0.9711], ["O", 0.2762, 0.2906, 0.9041], ["O", 0.7786, 0.1883, 0.5058], ["O", 0.4486, 0.0076, 0.6332], ["O", 0.6713, 0.8677, 0.496], ["Ti", 0.1595, 0.3644, 0.7403], ["O", 0.4214, 0.4879, 0.4931], ["O", 0.9326, 0.9668, 0.905], ["O", 0.2505, 0.2341, 0.5163], ["Ti", 0.7395, 0.2281, 0.5608], ["O", 0.6122, 0.2766, 0.5934], ["O", 0.4603, 0.1904, 0.9431], ["Ti", 0.2242, 0.9008, 0.7301], ["O", 0.4928, 0.9121, 0.5505], ["O", 0.2502, 0.9649, 0.5867], ["Ti", 0.6256, 0.6504, 0.6017], ["Ti", 0.9015, 0.0879, 0.8683], ["O", 0.5725, 0.6839, 0.6542], ["O", 0.025, 0.9748, 0.8392], ["O", 0.1531, 0.7987, 0.9057], ["Ti", 0.0567, 0.0547, 0.7954], ["Ti", 0.5973, 0.3877, 0.6292], ["Ti", 0.517, 0.6056, 0.6976], ["O", 0.8957, 0.9021, 0.625], ["O", 0.0865, 0.6148, 0.4731], ["O", 0.0418, 0.3605, 0.6455], ["Ti", 0.628, 0.0626, 0.8318], ["O", 0.4876, 0.9649, 0.9319], ["O", 0.3654, 0.5933, 0.7147], ["O", 0.0815, 0.7745, 0.8279], ["Ti", 0.2783, 0.0313, 0.6346], ["O", 0.1242, 0.5094, 0.7172], ["Ti", 0.3513, 0.5291, 0.6222], ["Ti", 0.7606, 0.4337, 0.708], ["Ti", 0.8667, 0.3338, 0.9298], ["Ti", 0.5526, 0.7795, 0.8734], ["O", 0.3312, 0.9964, 0.7582], ["Ti", 0.5216, 0.0368, 0.5794], ["O", 0.6983, 0.9007, 0.6958], ["O", 0.399, 0.4989, 0.8276], ["O", 0.3265, 0.6889, 0.6288], ["O", 0.545, 0.109, 0.7047], ["O", 0.5183, 0.5742, 0.8999], ["O", 0.8898, 0.4933, 0.6898], ["Ti", 0.5928, 0.0745, 0.9325], ["O", 0.1707, 0.811, 0.5173], ["O", 0.4704, 0.475, 0.6554], ["O", 0.8921, 0.4371, 0.4712], ["O", 0.0582, 0.0265, 0.548], ["O", 0.1036, 0.1174, 0.4735], ["O", 0.7887, 0.3738, 0.5517], ["O", 0.261, 0.981, 0.9352], ["O", 0.6191, 0.7226, 0.5509], ["Ti", 0.0279, 0.8457, 0.8768], ["O", 0.5401, 0.7063, 0.7425], ["O", 0.6771, 0.7845, 0.9045], ["O", 0.5488, 0.9158, 0.8509], ["O", 0.5821, 0.6148, 0.9816], ["O", 0.3081, 0.1969, 0.629], ["Ti", 0.243, 0.4872, 0.8237], ["O", 0.1291, 0.0921, 0.6479], ["O", 0.5066, 0.348, 0.8732], ["O", 0.826, 0.6986, 0.4996], ["O", 0.3892, 0.7143, 0.5107], ["O", 0.688, 0.3485, 0.6702], ["Ti", 0.1257, 0.2627, 0.9148], ["Ti", 0.488, 0.0379, 0.75], ["O", 0.4668, 0.106, 0.8008], ["Ti", 0.7722, 0.7734, 0.5399], ["O", 0.8374, 0.1512, 0.5937], ["O", 0.5821, 0.6704, 0.4694], ["O", 0.1745, 0.7398, 0.6987], ["O", 0.8803, 0.8079, 0.9686], ["O", 0.4257, 0.1484, 0.5634], ["Ti", 0.1542, 0.2369, 0.6446], ["Ti", 0.7437, 0.0215, 0.5012], ["O", 0.5679, 0.6731, 0.8291], ["O", 0.2501, 0.6351, 0.8636], ["O", 0.6369, 0.0761, 0.4612], ["O", 0.9835, 0.7674, 0.5563], ["Ti", 0.3116, 0.2543, 0.5717], ["O", 0.2865, 0.9064, 0.8369], ["O", 0.7861, 0.3547, 0.7532], ["Ti", 0.7993, 0.0011, 0.5993], ["Ti", 0.5678, 0.9868, 0.6719], ["Ti", 0.9429, 0.7594, 0.6098], ["O", 0.9073, 0.7627, 0.8873], ["O", 0.0232, 0.3713, 0.9259], ["O", 0.6182, 0.9704, 0.7747]]}, "structure_after_r2scan": {"lattice_angstrom": [[11.782, 0.0, 0.0], [0.0, 11.782, 0.0], [0.0, 0.0, 33.034]], "sites_fractional": [["Ga", 0.996, 0.0257, 0.4454], ["In", 0.2319, 0.2209, 0.4532], ["Ga", 0.9949, 0.5088, 0.442], ["In", 0.2733, 0.7874, 0.4631], ["Ga", 0.5158, 0.99, 0.4365], ["In", 0.7306, 0.2326, 0.4472], ["Ga", 0.4968, 0.5439, 0.4493], ["In", 0.7314, 0.7326, 0.4463], ["As", 0.1218, 0.3719, 0.4058], ["As", 0.3847, 0.1272, 0.4045], ["As", 0.1145, 0.8774, 0.4101], ["As", 0.3692, 0.6463, 0.4037], ["As", 0.6053, 0.3846, 0.4089], ["As", 0.8846, 0.1434, 0.3989], ["As", 0.6259, 0.8656, 0.3939], ["As", 0.8817, 0.6316, 0.3992], ["Ga", 0.0063, 0.2586, 0.3562], ["In", 0.2466, 0.9969, 0.3596], ["Ga", 0.0043, 0.7548, 0.3581], ["In", 0.2515, 0.5022, 0.3593], ["Ga", 0.4998, 0.2554, 0.359], ["In", 0.7572, 0.0059, 0.356], ["Ga", 0.4962, 0.7476, 0.3557], ["In", 0.7468, 0.4958, 0.3585], ["As", 0.1151, 0.125, 0.3121], ["As", 0.385, 0.375, 0.3121], ["As", 0.1151, 0.625, 0.3121], ["As", 0.385, 0.875, 0.3121], ["As", 0.6151, 0.125, 0.3121], ["As", 0.885, 0.375, 0.3121], ["As", 0.6151, 0.625, 0.3121], ["As", 0.885, 0.875, 0.3121], ["Ga", 0.0, 0.0, 0.2675], ["In", 0.25, 0.25, 0.2675], ["Ga", 0.0, 0.5, 0.2675], ["In", 0.25, 0.75, 0.2675], ["Ga", 0.5, 0.0, 0.2675], ["In", 0.75, 0.25, 0.2675], ["Ga", 0.5, 0.5, 0.2675], ["In", 0.75, 0.75, 0.2675], ["As", 0.1151, 0.375, 0.2229], ["As", 0.385, 0.125, 0.2229], ["As", 0.1151, 0.875, 0.2229], ["As", 0.385, 0.625, 0.2229], ["As", 0.6151, 0.375, 0.2229], ["As", 0.885, 0.125, 0.2229], ["As", 0.6151, 0.875, 0.2229], ["As", 0.885, 0.625, 0.2229], ["Ga", 0.0, 0.25, 0.1783], ["In", 0.25, 0.0, 0.1783], ["Ga", 0.0, 0.75, 0.1783], ["In", 0.25, 0.5, 0.1783], ["Ga", 0.5, 0.25, 0.1783], ["In", 0.75, 0.0, 0.1783], ["Ga", 0.5, 0.75, 0.1783], ["In", 0.75, 0.5, 0.1783], ["As", 0.1151, 0.125, 0.1337], ["As", 0.385, 0.375, 0.1337], ["As", 0.1151, 0.625, 0.1337], ["As", 0.385, 0.875, 0.1337], ["As", 0.6151, 0.125, 0.1337], ["As", 0.885, 0.375, 0.1337], ["As", 0.6151, 0.625, 0.1337], ["As", 0.885, 0.875, 0.1337], ["Ga", 0.0088, 0.9877, 0.0903], ["In", 0.2546, 0.2491, 0.0874], ["Ga", 0.9963, 0.4997, 0.0879], ["In", 0.2472, 0.7547, 0.088], ["Ga", 0.4959, 0.0001, 0.0866], ["In", 0.755, 0.2475, 0.0886], ["Ga", 0.5047, 0.4925, 0.0897], ["In", 0.7532, 0.7459, 0.0858], ["As", 0.1171, 0.3788, 0.0426], ["As", 0.3861, 0.1312, 0.0383], ["As", 0.1177, 0.8805, 0.0384], ["As", 0.3752, 0.6102, 0.049], ["As", 0.6219, 0.3717, 0.0444], ["As", 0.897, 0.1119, 0.0483], ["As", 0.6088, 0.8702, 0.041], ["As", 0.8868, 0.6158, 0.0385], ["Ga", 0.0125, 0.2345, 0.0045], ["In", 0.2263, 0.0371, 0.9925], ["Ga", 0.0133, 0.7379, 0.9946], ["In", 0.2199, 0.5309, 0.9969], ["Ga", 0.5164, 0.2529, 0.9929], ["In", 0.746, 0.0149, 0.004], ["Ga", 0.4953, 0.7226, 0.0038], ["In", 0.7313, 0.5036, 0.9929], ["O", 0.6697, 0.4978, 0.6086], ["O", 0.3424, 0.3895, 0.5869], ["O", 0.8428, 0.1896, 0.8992], ["Ti", 0.222, 0.7372, 0.8275], ["O", 0.7276, 0.9738, 0.9417], ["O", 0.6536, 0.4596, 0.8108], ["O", 0.8052, 0.9191, 0.5501], ["Ti", 0.3228, 0.035, 0.8161], ["Ti", 0.4206, 0.2192, 0.8934], ["O", 0.8675, 0.984, 0.4746], ["O", 0.7362, 0.7237, 0.77], ["Ti", 0.0864, 0.6338, 0.5274], ["Ti", 0.0175, 0.2913, 0.8262], ["O", 0.1092, 0.7986, 0.6143], ["Ti", 0.637, 0.6171, 0.7805], ["O", 0.6393, 0.5177, 0.7237], ["O", 0.4631, 0.576, 0.5821], ["O", 0.1178, 0.1735, 0.9656], ["O", 0.0554, 0.183, 0.8737], ["O", 0.4355, 0.8873, 0.4699], ["O", 0.4982, 0.8914, 0.7155], ["O", 0.1924, 0.592, 0.7932], ["Ti", 0.5204, 0.7992, 0.5083], ["Ti", 0.819, 0.8407, 0.9214], ["O", 0.1969, 0.5219, 0.6424], ["O", 0.2687, 0.3904, 0.777], ["O", 0.5837, 0.1156, 0.8807], ["Ti", 0.6431, 0.8331, 0.74], ["Ti", 0.0364, 0.4831, 0.6681], ["Ti", 0.1006, 0.1594, 0.5332], ["O", 0.0082, 0.6286, 0.6421], ["O", 0.0469, 0.3036, 0.772], ["O", 0.3928, 0.774, 0.8897], ["O", 0.8811, 0.2811, 0.9803], ["O", 0.9979, 0.2669, 0.5275], ["Ti", 0.9166, 0.399, 0.526], ["O", 0.1558, 0.2154, 0.5843], ["O", 0.7742, 0.0112, 0.8473], ["O", 0.9438, 0.1424, 0.8108], ["O", 0.652, 0.0724, 0.5519], ["O", 0.7826, 0.6999, 0.5966], ["O", 0.6797, 0.196, 0.8116], ["O", 0.1004, 0.9544, 0.7504], ["O", 0.4797, 0.3941, 0.9668], ["O", 0.2979, 0.5275, 0.9382], ["Ti", 0.359, 0.9329, 0.8993], ["O", 0.1926, 0.1157, 0.8058], ["O", 0.2707, 0.9235, 0.6808], ["Ti", 0.2336, 0.6245, 0.7384], ["O", 0.2233, 0.5756, 0.5466], ["Ti", 0.2699, 0.6814, 0.9203], ["O", 0.6553, 0.9807, 0.6223], ["O", 0.268, 0.7646, 0.7676], ["O", 0.9935, 0.5209, 0.5461], ["Ti", 0.1799, 0.6878, 0.6453], ["Ti", 0.7473, 0.328, 0.8049], ["O", 0.7726, 0.4391, 0.9361], ["Ti", 0.3747, 0.5663, 0.5342], ["Ti", 0.4645, 0.5354, 0.949], ["O", 0.3922, 0.6992, 0.9607], ["Ti", 0.1271, 0.8824, 0.5631], ["O", 0.8792, 0.3552, 0.8343], ["O", 0.204, 0.2598, 0.7009], ["O", 0.6328, 0.1416, 0.9816], ["O", 0.3593, 0.0792, 0.8707], ["Ti", 0.5327, 0.4745, 0.8523], ["O", 0.134, 0.3849, 0.846], ["O", 0.1376, 0.6681, 0.9682], ["O", 0.2812, 0.2794, 0.9033], ["O", 0.7732, 0.1818, 0.5062], ["O", 0.4485, 0.9933, 0.6341], ["O", 0.6686, 0.8596, 0.4958], ["Ti", 0.1636, 0.3535, 0.7412], ["O", 0.422, 0.4791, 0.4931], ["O", 0.9362, 0.9547, 0.9048], ["O", 0.2487, 0.2237, 0.5179], ["Ti", 0.7355, 0.2188, 0.5614], ["O", 0.6074, 0.2689, 0.5928], ["O", 0.4622, 0.1769, 0.9428], ["Ti", 0.2272, 0.8868, 0.7317], ["O", 0.4934, 0.8988, 0.5515], ["O", 0.2497, 0.9518, 0.5878], ["Ti", 0.6221, 0.6401, 0.6018], ["Ti", 0.905, 0.078, 0.8686], ["O", 0.57, 0.6751, 0.6546], ["O", 0.0286, 0.9653, 0.839], ["O", 0.1628, 0.7893, 0.8986], ["Ti", 0.0598, 0.0445, 0.7951], ["Ti", 0.5937, 0.3785, 0.6292], ["Ti", 0.517, 0.5944, 0.6977], ["O", 0.8955, 0.8905, 0.6252], ["O", 0.0845, 0.6036, 0.475], ["O", 0.0468, 0.3462, 0.648], ["Ti", 0.6323, 0.0488, 0.8322], ["O", 0.4895, 0.9486, 0.9303], ["O", 0.3658, 0.5837, 0.7162], ["O", 0.0791, 0.7622, 0.826], ["Ti", 0.2792, 0.0164, 0.6363], ["O", 0.1239, 0.4973, 0.7181], ["Ti", 0.3488, 0.517, 0.6224], ["Ti", 0.7587, 0.4182, 0.7075], ["Ti", 0.8711, 0.3258, 0.9295], ["Ti", 0.5554, 0.7669, 0.8729], ["O", 0.3348, 0.9845, 0.7585], ["Ti", 0.522, 0.0222, 0.5802], ["O", 0.6998, 0.8871, 0.6953], ["O", 0.4036, 0.4888, 0.8269], ["O", 0.3243, 0.6775, 0.6301], ["O", 0.5485, 0.0947, 0.7048], ["O", 0.5226, 0.5622, 0.8987], ["O", 0.8885, 0.4778, 0.6899], ["Ti", 0.5937, 0.0599, 0.9325], ["O", 0.1698, 0.7979, 0.5191], ["O", 0.4673, 0.4649, 0.6563], ["O", 0.8943, 0.4239, 0.4728], ["O", 0.0568, 0.0123, 0.5492], ["O", 0.1029, 0.1096, 0.4746], ["O", 0.7892, 0.3635, 0.5535], ["O", 0.2622, 0.9631, 0.9375], ["O", 0.6173, 0.711, 0.5508], ["Ti", 0.0283, 0.8347, 0.8749], ["O", 0.542, 0.6944, 0.7432], ["O", 0.6787, 0.7728, 0.9046], ["O", 0.5565, 0.9015, 0.8491], ["O", 0.5843, 0.6062, 0.9808], ["O", 0.3102, 0.1813, 0.6315], ["Ti", 0.2461, 0.477, 0.8257], ["O", 0.1311, 0.0778, 0.651], ["O", 0.5101, 0.3343, 0.8722], ["O", 0.8237, 0.69, 0.4998], ["O", 0.3874, 0.7054, 0.5106], ["O", 0.6845, 0.3348, 0.6697], ["Ti", 0.1293, 0.2546, 0.9143], ["Ti", 0.4922, 0.0245, 0.7504], ["O", 0.4715, 0.091, 0.8017], ["Ti", 0.77, 0.7627, 0.5406], ["O", 0.8335, 0.1396, 0.5942], ["O", 0.5796, 0.6654, 0.4695], ["O", 0.175, 0.7274, 0.7007], ["O", 0.8866, 0.7977, 0.9674], ["O", 0.4231, 0.1337, 0.5651], ["Ti", 0.1596, 0.2222, 0.6476], ["Ti", 0.7397, 0.0141, 0.5012], ["O", 0.5744, 0.6606, 0.8288], ["O", 0.2494, 0.6142, 0.8651], ["O", 0.6345, 0.0695, 0.4612], ["O", 0.9803, 0.7521, 0.5575], ["Ti", 0.3112, 0.2398, 0.573], ["O", 0.2869, 0.8962, 0.8363], ["O", 0.786, 0.3373, 0.7521], ["Ti", 0.7988, 0.9894, 0.5997], ["Ti", 0.5676, 0.9718, 0.6722], ["Ti", 0.9405, 0.7463, 0.6107], ["O", 0.9074, 0.7517, 0.8857], ["O", 0.0271, 0.3638, 0.9248], ["O", 0.625, 0.9596, 0.7739]]}, "definitions": "The barrier for holes is the channel's valence edge less the insulator's, and that for electrons is the insulator's conduction edge less the channel's. By our own rule, the glass's valence edge passes over one filled level for every 20 anions, which in oxides usually puts it 0.2 to 0.7 eV under the highest, and with nitrogen can put it further. Its conduction edge passes over up to as many empty levels that are spread over fewer than ten atoms.", "run_times": ["r²SCAN and HSE06 on the channel's crystal in our DFT code (8 atoms): 279 s on 16 vCPUs (AMD EPYC).", "melt, quench and vibrations of the glass with PET-MAD, 6 runs (105 atoms): 1,273 to 3,228 s each on 4 vCPUs (AMD EPYC, Intel Xeon).", "r²SCAN relaxation of the glass in our DFT code, 6 runs (105 atoms): 143 to 1,404 s each on 16 vCPUs (AMD EPYC, Intel Xeon).", "levels of the glass in our DFT code, once with HSE06 and twice with dielectric-dependent PBE0, 6 runs (105 atoms): 282 to 732 s each on 16 vCPUs (AMD EPYC).", "melt and quench of the insulator on the channel with PET-MAD, 10 runs (244 atoms): 633 to 1,778 s each on 16 vCPUs (AMD EPYC, Intel Xeon).", "r²SCAN relaxation of the stack in our DFT code, 10 runs (244 atoms): 227 to 1,178 s each on 16 vCPUs (AMD EPYC, Intel Xeon)."]}